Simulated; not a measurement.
{"formula": "Li2In2GeSe6", "space_group": "Cc", "property": "infrared spectrum", "method": {"name": "r²SCAN+rVV10, from the harmonic vibrations at Γ and the Born charges, with the response to a field in r²SCAN", "program": "dft", "known_error": "In our tests of r²SCAN on 200 measured infrared and Raman lines of 41 crystals, half of the frequencies were within 1.6% and nine in ten within 7%, soft ones worst, but no intensity was compared with a measurement."}, "notes": ["By symmetry, the optical modes are 31A′ + 32A″, seen in both Raman and infrared spectra.", "Only a few kinds of bond are examined in naming a mode's motion, so it may also stretch others.", "The lines are at their harmonic, transverse frequencies. Stability away from Γ wasn't calculated. Intensities are areas, averaged over directions and for a mole of the formula as it's written. A relative one has the largest as 100. Brackets give the direction of the field that is absorbed. Only the main shares of the kinetic energy are given.", "The remaining notes are on the crystal's structure and ground state.", "The gap in r²SCAN+rVV10 is typically 20 to 30% too narrow, by our tests."], "structure": {"cell": {"a": 12.762, "b": 7.449, "c": 12.694, "beta": 110.04}, "sites": [["Li", "4a", 0, 0.1005, 0], ["Li", "4a", 0.211, 0.2947, 0.6676], ["In", "4a", 0.0234, 0.4068, 0.3142], ["In", "4a", 0.3458, 0.0702, 0.0102], ["Ge", "4a", 0.275, 0.2336, 0.2517], ["Se", "4a", 0.0182, 0.2549, 0.4971], ["Se", "4a", 0.1965, 0.2623, 0.0577], ["Se", "4a", 0.2031, 0.9775, 0.3061], ["Se", "4a", 0.2299, 0.4859, 0.3371], ["Se", "4a", 0.3972, 0.2301, 0.6235], ["Se", "4a", 0.4684, 0.2491, 0.3031]], "relaxed_in": "r²SCAN+rVV10", "starting_structure": "a measured one from the Crystallography Open Database"}, "values": {"infrared_active_lines": 63, "strongest_line_cm-1": 307, "its_intensity_km_per_mol": 392, "total_intensity_km_per_mol": 2681, "highest_polar_longitudinal_frequency_cm-1": 331, "lines": [{"frequency_cm-1": 32, "symmetry": "A″ (∥ b)", "relative_intensity": 0, "raman_active": true, "kinetic_energy": "Se 70%, In 25%"}, {"frequency_cm-1": 34, "symmetry": "A′ (⊥ b)", "relative_intensity": 0, "raman_active": true, "kinetic_energy": "Se 64%, In 26%"}, {"frequency_cm-1": 42, "symmetry": "A′ (⊥ b)", "relative_intensity": 2, "raman_active": true, "kinetic_energy": "Se 81%"}, {"frequency_cm-1": 42, "symmetry": "A″ (∥ b)", "relative_intensity": 0, "raman_active": true, "kinetic_energy": "Se 72%, In 19%"}, {"frequency_cm-1": 45, "symmetry": "A′ (⊥ b)", "relative_intensity": 1, "raman_active": true, "kinetic_energy": "Se 50%, In 47%"}, {"frequency_cm-1": 47, "symmetry": "A″ (∥ b)", "relative_intensity": 0, "raman_active": true, "kinetic_energy": "Se 56%, In 37%"}, {"frequency_cm-1": 53, "symmetry": "A″ (∥ b)", "relative_intensity": 0, "raman_active": true, "kinetic_energy": "Se 51%, In 47%"}, {"frequency_cm-1": 56, "symmetry": "A′ (⊥ b)", "relative_intensity": 0, "raman_active": true, "kinetic_energy": "Se 63%, In 33%"}, {"frequency_cm-1": 62, "symmetry": "A′ (⊥ b)", "relative_intensity": 0, "raman_active": true, "kinetic_energy": "Se 58%, In 36%"}, {"frequency_cm-1": 64, "symmetry": "A″ (∥ b)", "relative_intensity": 0, "raman_active": true, "kinetic_energy": "Se 58%, In 36%"}, {"frequency_cm-1": 65, "symmetry": "A″ (∥ b)", "relative_intensity": 0, "raman_active": true, "kinetic_energy": "Se 59%, In 25%"}, {"frequency_cm-1": 67, "symmetry": "A′ (⊥ b)", "relative_intensity": 3, "raman_active": true, "kinetic_energy": "Se 59%, In 25%"}, {"frequency_cm-1": 69, "symmetry": "A″ (∥ b)", "relative_intensity": 0, "raman_active": true, "kinetic_energy": "Se 62%, In 33%"}, {"frequency_cm-1": 71, "symmetry": "A″ (∥ b)", "relative_intensity": 0, "raman_active": true, "kinetic_energy": "Se 76%, In 18%"}, {"frequency_cm-1": 75, "symmetry": "A′ (⊥ b)", "relative_intensity": 3, "raman_active": true, "kinetic_energy": "Se 55%, In 34%"}, {"frequency_cm-1": 79, "symmetry": "A″ (∥ b)", "relative_intensity": 0, "raman_active": true, "kinetic_energy": "Se 66%, In 28%"}, {"frequency_cm-1": 83, "symmetry": "A′ (⊥ b)", "relative_intensity": 1, "raman_active": true, "kinetic_energy": "Se 86%"}, {"frequency_cm-1": 87, "symmetry": "A′ (⊥ b)", "relative_intensity": 2, "raman_active": true, "kinetic_energy": "Se 72%, In 17%"}, {"frequency_cm-1": 87, "symmetry": "A″ (∥ b)", "relative_intensity": 1, "raman_active": true, "kinetic_energy": "Se 76%"}, {"frequency_cm-1": 91, "symmetry": "A′ (⊥ b)", "relative_intensity": 1, "raman_active": true, "kinetic_energy": "Se 77%, In 17%"}, {"frequency_cm-1": 93, "symmetry": "A′ (⊥ b)", "relative_intensity": 1, "raman_active": true, "kinetic_energy": "Se 72%, In 18%"}, {"frequency_cm-1": 97, "symmetry": "A″ (∥ b)", "relative_intensity": 0, "raman_active": true, "kinetic_energy": "Se 76%"}, {"frequency_cm-1": 102, "symmetry": "A″ (∥ b)", "relative_intensity": 0, "raman_active": true, "kinetic_energy": "Se 87%"}, {"frequency_cm-1": 115, "symmetry": "A′ (⊥ b)", "relative_intensity": 0, "raman_active": true, "kinetic_energy": "Se 67%, In 18%", "motion": "bends GeSe₄ groups"}, {"frequency_cm-1": 118, "symmetry": "A″ (∥ b)", "relative_intensity": 0, "raman_active": true, "kinetic_energy": "Se 60%, Ge 33%", "motion": "bends GeSe₄ groups"}, {"frequency_cm-1": 128, "symmetry": "A′ (⊥ b)", "relative_intensity": 1, "raman_active": true, "kinetic_energy": "Se 70%", "motion": "bends GeSe₄ groups"}, {"frequency_cm-1": 130, "symmetry": "A″ (∥ b)", "relative_intensity": 0, "raman_active": true, "kinetic_energy": "Se 63%, In 21%", "motion": "bends GeSe₄ groups"}, {"frequency_cm-1": 166, "symmetry": "A″ (∥ b)", "relative_intensity": 0, "raman_active": true, "kinetic_energy": "Se 93%", "motion": "stretches In–Se"}, {"frequency_cm-1": 170, "symmetry": "A″ (∥ b)", "relative_intensity": 0, "raman_active": true, "kinetic_energy": "Se 93%", "motion": "stretches In–Se"}, {"frequency_cm-1": 170, "symmetry": "A′ (⊥ b)", "relative_intensity": 3, "raman_active": true, "kinetic_energy": "Se 94%", "motion": "stretches In–Se"}, {"frequency_cm-1": 173, "symmetry": "A′ (⊥ b)", "relative_intensity": 1, "raman_active": true, "kinetic_energy": "Se 96%", "motion": "stretches In–Se"}, {"frequency_cm-1": 175, "symmetry": "A′ (⊥ b)", "relative_intensity": 41, "raman_active": true, "kinetic_energy": "Se 65%, In 34%", "motion": "stretches In–Se"}, {"frequency_cm-1": 175, "symmetry": "A″ (∥ b)", "relative_intensity": 13, "raman_active": true, "kinetic_energy": "Se 64%, In 35%", "motion": "stretches In–Se"}, {"frequency_cm-1": 180, "symmetry": "A′ (⊥ b)", "relative_intensity": 35, "raman_active": true, "kinetic_energy": "Se 67%, In 29%", "motion": "stretches In–Se"}, {"frequency_cm-1": 188, "symmetry": "A″ (∥ b)", "relative_intensity": 15, "raman_active": true, "kinetic_energy": "Se 67%, In 30%", "motion": "stretches In–Se"}, {"frequency_cm-1": 194, "symmetry": "A′ (⊥ b)", "relative_intensity": 28, "raman_active": true, "kinetic_energy": "Se 62%, In 37%", "motion": "stretches In–Se"}, {"frequency_cm-1": 197, "symmetry": "A″ (∥ b)", "relative_intensity": 38, "raman_active": true, "kinetic_energy": "Se 45%, In 29%, Li 25%", "motion": "stretches In–Se"}, {"frequency_cm-1": 200, "symmetry": "A″ (∥ b)", "relative_intensity": 0, "raman_active": true, "kinetic_energy": "Se 58%, In 34%", "motion": "stretches In–Se"}, {"frequency_cm-1": 201, "symmetry": "A′ (⊥ b)", "relative_intensity": 5, "raman_active": true, "kinetic_energy": "Li 66%, Se 20%"}, {"frequency_cm-1": 208, "symmetry": "A″ (∥ b)", "relative_intensity": 17, "raman_active": true, "kinetic_energy": "Se 45%, Li 32%, In 23%", "motion": "stretches In–Se"}, {"frequency_cm-1": 208, "symmetry": "A′ (⊥ b)", "relative_intensity": 28, "raman_active": true, "kinetic_energy": "Se 54%, In 45%", "motion": "stretches In–Se"}, {"frequency_cm-1": 210, "symmetry": "A′ (⊥ b)", "relative_intensity": 18, "raman_active": true, "kinetic_energy": "Se 60%, In 37%", "motion": "stretches In–Se"}, {"frequency_cm-1": 213, "symmetry": "A″ (∥ b)", "relative_intensity": 2, "raman_active": true, "kinetic_energy": "Se 44%, In 31%, Li 24%", "motion": "stretches In–Se"}, {"frequency_cm-1": 217, "symmetry": "A″ (∥ b)", "relative_intensity": 4, "raman_active": true, "kinetic_energy": "Se 54%, In 40%", "motion": "stretches In–Se"}, {"frequency_cm-1": 217, "symmetry": "A′ (⊥ b)", "relative_intensity": 0, "raman_active": true, "kinetic_energy": "Se 49%, In 31%, Li 19%", "motion": "stretches In–Se"}, {"frequency_cm-1": 223, "symmetry": "A″ (∥ b)", "relative_intensity": 9, "raman_active": true, "kinetic_energy": "Se 76%, Li 21%", "motion": "stretches Ge–Se symmetrically"}, {"frequency_cm-1": 231, "symmetry": "A′ (⊥ b)", "relative_intensity": 48, "raman_active": true, "kinetic_energy": "Li 62%, Se 34%"}, {"frequency_cm-1": 235, "symmetry": "A′ (⊥ b)", "relative_intensity": 10, "raman_active": true, "kinetic_energy": "Se 73%, Li 24%", "motion": "stretches Ge–Se symmetrically"}, {"frequency_cm-1": 242, "symmetry": "A″ (∥ b)", "relative_intensity": 0, "raman_active": true, "kinetic_energy": "Li 65%, Se 27%"}, {"frequency_cm-1": 267, "symmetry": "A′ (⊥ b)", "relative_intensity": 45, "raman_active": true, "kinetic_energy": "Li 90%"}, {"frequency_cm-1": 267, "symmetry": "A″ (∥ b)", "relative_intensity": 24, "raman_active": true, "kinetic_energy": "Li 89%"}, {"frequency_cm-1": 271, "symmetry": "A′ (⊥ b)", "relative_intensity": 51, "raman_active": true, "kinetic_energy": "Li 94%"}, {"frequency_cm-1": 280, "symmetry": "A″ (∥ b)", "relative_intensity": 1, "raman_active": true, "kinetic_energy": "Li 57%, Se 21%, Ge 20%"}, {"frequency_cm-1": 280, "symmetry": "A′ (⊥ b)", "relative_intensity": 5, "raman_active": true, "kinetic_energy": "Li 58%, Se 21%, Ge 21%"}, {"frequency_cm-1": 285, "symmetry": "A″ (∥ b)", "relative_intensity": 68, "raman_active": true, "kinetic_energy": "Li 71%, Se 16%"}, {"frequency_cm-1": 290, "symmetry": "A′ (⊥ b)", "relative_intensity": 14, "raman_active": true, "kinetic_energy": "Li 73%"}, {"frequency_cm-1": 290, "symmetry": "A″ (∥ b)", "relative_intensity": 7, "raman_active": true, "kinetic_energy": "Li 73%"}, {"frequency_cm-1": 297, "symmetry": "A′ (⊥ b)", "relative_intensity": 6, "raman_active": true, "kinetic_energy": "Ge 44%, Se 27%, Li 27%", "motion": "stretches Ge–Se antisymmetrically"}, {"frequency_cm-1": 303, "symmetry": "A″ (∥ b)", "relative_intensity": 4, "raman_active": true, "kinetic_energy": "Li 44%, Ge 32%, Se 23%"}, {"frequency_cm-1": 307, "symmetry": "A′ (⊥ b)", "relative_intensity": 100, "raman_active": true, "kinetic_energy": "Ge 45%, Li 30%, Se 24%", "motion": "stretches Ge–Se antisymmetrically"}, {"frequency_cm-1": 315, "symmetry": "A″ (∥ b)", "relative_intensity": 10, "raman_active": true, "kinetic_energy": "Ge 61%, Se 36%", "motion": "stretches Ge–Se antisymmetrically"}, {"frequency_cm-1": 319, "symmetry": "A′ (⊥ b)", "relative_intensity": 10, "raman_active": true, "kinetic_energy": "Ge 57%, Se 32%", "motion": "stretches Ge–Se antisymmetrically"}, {"frequency_cm-1": 324, "symmetry": "A″ (∥ b)", "relative_intensity": 0, "raman_active": true, "kinetic_energy": "Li 37%, Ge 36%, Se 26%", "motion": "stretches Ge–Se antisymmetrically"}]}, "ground_state": {"method": "r²SCAN+rVV10", "program": "dft", "energy_above_hull_meV_per_atom": 5, "magnetic_order": "none"}, "notes_on_the_results": {"notes": ["The Born charges, as means over directions and each element's atoms, are 1.20 for Li, 2.70 for In, 2.62 for Ge and −1.74 for Se. A line's dipole needn't follow from the mean Born charges, since their principal values run from 2.00 to 3.30 for In, from 1.90 to 3.21 for Ge and from −2.66 to −0.98 for Se."]}, "run_times": {"this_property": ["r²SCAN+rVV10 finite-difference Γ-point phonons with their ground state (22 atoms, 30 k-points): 14 min on 16 vCPUs (Intel Xeon).", "r²SCAN DFPT permittivity and Born charges with their ground state (22 atoms, 30 k-points, 75-point k-mesh for the density and further k-points of its own for the field's response): 4.3 min on 16 vCPUs (Intel Xeon).", "Together these used 5.0 vCPU-hours."]}}